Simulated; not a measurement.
{"property": "adsorption energy", "adsorbate": "HfI4", "adsorbate_name": "hafnium tetraiodide", "adsorbate_formula": "HfI4", "surface": "bare β-Mo₂N(001)", "series": ["Adsorption of compounds of Hf on bare β-Mo₂N(001), changing the ligands", "Adsorption of HfI4 on the bare (100) faces of cubic nitrides and carbides, changing the compound"], "definition": "The energy of the slab with one adsorbate, less those of the relaxed clean slab and the free adsorbate, so that a negative one means binding. It has no zero-point, thermal or spin–orbit term.", "method": "Plane-wave PAW DFT, with a dipole correction and Gaussian smearing of 0.2 eV, extrapolated to none. r²SCAN+rVV10 relaxed the slabs at a cutoff of 570 eV with a shifted 2×2 mesh, and their energies are single points with a Γ-centred 3×3 mesh. rev-vdW-DF2 and vdW-DF2 each relaxed the lowest structure and its references again, with no search of its own (so a looser form may be lower in it) and with the slab scaled to its own lattice, at 510 eV (570 for vdW-DF2). The free adsorbate is in a box, at Γ with 0.01 eV of smearing. The DFT code's cutoffs are the middle of a smooth edge, and its single points have its search for lower electronic states. The slab's runs have no spin, though r²SCAN+rVV10 would lower the clean one's free energy at this smearing by 0.04 eV by making it magnetic, which is probably an artefact.", "slab": "The slab was cut from the bulk crystal, with 4 atomic layers. The lowest 2 are held at the bulk's places. The best arrangements from annealing with the learned potential PET-MAD-S were at most 0.01 eV lower in DFT. Its cell has 64 Mo and 32 N, and one adsorbate on one side, which is 0.69 per nm².", "search": "The learned potential PET-MAD with D3 and another learned potential proposed poses from 208 starts and 48 further moves. DFT took a few steps in 10 trials, and went on to relax 3. The search was for the whole molecule, and didn't look for its reactions, whose products may lie much lower. Starts were put in contact, so a barrier may lie between the gas and a structure here.", "known_errors": "Against 5 measured energies of small molecules on RuO₂, IrO₂ and TiN, r²SCAN+rVV10 failed our check. It missed them by 0.47 eV on average (41% of their mean), mostly binding too strongly. The other methods' errors in the energies were 31% in rev-vdW-DF2, 17% in vdW-DF2 and 36% in RPBE. None of those adsorbates had Hf or I. Against the RPA on its own structures, on Cu, Ru, Mo and TiN, r²SCAN+rVV10 bound molecules more strongly by 0.42 eV on average (44%, in 38 cases), and atoms and radicals by 0.45 eV (12%, in 17). rev-vdW-DF2 did so by 21% and 13%. In 70 random cases, two searches that were at least as thorough as this one differed by over 0.05 eV in five (by up to 1.2 eV, or about 50%), and in a sixth only one of them found a minimum with the molecule whole. So a lower structure is missed in a few per cent or more. In 25 cases, 1.3 to 2 times the area moved the energy by 0.02 eV on average (1%), and 0.19 at most. On ten metallic faces two more held layers moved CO's and O's energies by 0.06 eV on average (2%), and by 0.13 at most.", "notes": ["The energies here count from a higher, metastable form."], "adsorption_energy_eV": {"r²SCAN+rVV10": -5.09, "rev-vdW-DF2": -4.57, "vdW-DF2": -3.09}, "agreement": "The 3 functionals agree on the sign. They span 2.00 eV, or 39% of r²SCAN+rVV10's value.", "log10_of_the_desorption_rate_per_s": {"about": "Only an estimate, which takes the binding energy for the barrier. Its prefactor of 1e16 per second is assumed, and could be off by two or three powers of ten. Each 0.1 eV of error in the energy is about another, and r²SCAN+rVV10 mostly binds too strongly, so the true rate is probably higher, and may lie outside the range. A reaction may come first.", "150 °C": {"r²SCAN+rVV10": -45, "range_over_the_functionals": [-45, -21]}, "300 °C": {"r²SCAN+rVV10": -29, "range_over_the_functionals": [-29, -11]}}, "in_r²SCAN+rVV10": {"geometry": {"about": "A bond here is a distance within 0.4 Å of the sum of two covalent radii, or 0.3 Å with H.", "binding": "Its Hf is bonded to 4 Mo of the surface; 4 of its I are each bonded to 1 Mo of the surface.", "bonds_to_the_surface": {"adsorbate Hf (which had bonds to 4 I) to surface Mo (which had 3 N among its neighbours)": {"ang": [2.89, 2.9], "bond_index_ICOBI": [0.51, 0.51]}, "adsorbate Hf (which had bonds to 4 I) to surface Mo (which had 2 N among its neighbours)": {"ang": [2.98, 2.99], "bond_index_ICOBI": [0.42, 0.42]}, "adsorbate I (which had bonds to 1 Hf) to surface Mo (which had 3 N among its neighbours)": {"ang": [2.85, 2.85], "bond_index_ICOBI": [0.4, 0.4]}, "adsorbate I (which had bonds to 1 Hf) to surface Mo (which had 2 N among its neighbours)": {"ang": [2.85, 2.85], "bond_index_ICOBI": [0.36, 0.36]}}, "height_of_its_lowest_Hf_over_the_outermost_Mo_and_N_ang": 1.93, "its_most_changed_bonds_free_and_adsorbed_ang": {"Hf–I": [[2.661, 2.932], [2.661, 2.93], [2.661, 2.906], [2.661, 2.9]]}, "largest_move_in_the_slab_but_for_H_ang": {"N": 0.19}, "shortest_distance_to_its_periodic_images_ang": 8.01}, "parts_of_the_energy_eV": {"straining_the_slab": 0.66, "straining_the_adsorbate": 3.04, "joining_the_two_in_those_shapes": -8.79}, "rVV10's_term_within_the_whole_eV": -1.15, "bader_charges_e": {"net_on_the_adsorbate's_atoms": -0.58, "at_its_closest_bonds_before_and_after": {"adsorbate Hf (which had bonds to 4 I)": [2.0, 1.57], "surface Mo (which had 3 N among its neighbours)": [0.94, 0.82], "adsorbate I (which had bonds to 1 Hf)": [-0.5, -0.54], "surface Mo (which had 2 N among its neighbours)": [0.62, 0.61]}}, "dipole_of_the_free_adsorbate_debye": 0.01, "work_function_clean_and_covered_eV": [3.79, 4.01], "d_band_centre_of_the_clean_site_from_the_fermi_level_eV": {"Mo": -0.35}, "vibrations": {"about": "Harmonic and unscaled. The slab is fixed but for atoms bonded to the adsorbate (unless 6.5 or more times as heavy as their partner), so some modes are partly the slab's. The zero-point change is with all of it fixed. The adsorbed list has only modes with over 12% of their kinetic energy on the adsorbate, so it may lack the Hf–Mo and I–Mo stretching against the surface, in which mostly the slab's lighter atom moves. Modes against the surface are rough, and those under 100 cm⁻¹ aren't listed.", "free_per_cm": [218, 217, 217, 166], "adsorbed_per_cm": [149, 144, 142, 121, 110], "change_of_zero_point_energy_on_adsorption_eV": 0.01}, "other_relaxed_structures": [{"binding": "Its Hf is bonded to 1 Mo and 1 N of the surface; 3 of its I are each bonded to 1 Mo of the surface; 1 of its I is bonded to 2 Mo of the surface.", "closest_bonds": ["adsorbate Hf (which had bonds to 4 I) to surface Mo (which had 2 N among its neighbours), 2.62 Å", "adsorbate Hf (which had bonds to 4 I) to surface N (which had bonds to 5 Mo), 2.14 Å"], "energy_from_the_same_zero_eV": -4.64}], "structure": {"about": "In Å, from the slab's nearest atom, with z along the outward normal.", "cell_ang": [[12.014, 0.0, 0.0], [0.0, 12.014, 0.0], [0.0, 0.0, 27.0]], "adsorbate": ["Hf 1.47 -1.49 2.00", "I -0.53 -3.48 2.68", "I 3.46 0.50 2.69", "I -0.55 0.52 2.74", "I 3.46 -3.50 2.75"], "nearest_atoms_of_the_slab": ["Mo 0.00 0.00 0.00", "Mo 2.95 -2.96 0.00", "Mo -0.04 -2.99 -0.08", "Mo 2.98 0.03 -0.08", "N 1.47 1.61 0.10", "N 4.56 -1.49 0.09", "N -1.62 -1.47 0.08", "N 1.48 -4.57 0.09", "Mo -3.09 -3.03 -0.05", "Mo -0.07 -6.04 -0.05", "Mo 6.04 0.06 -0.05", "Mo 3.01 3.08 -0.05", "Mo 1.47 -1.48 -1.81", "Mo -3.05 0.02 -0.15", "Mo 2.98 -6.00 -0.15", "Mo -0.04 3.04 -0.15", "Mo 5.99 -2.99 -0.15"]}}, "as_the_other_functionals_relaxed_it": {"rev-vdW-DF2": {"lattice_longer_by_percent": 0.3, "bond_from_its_Hf_to_Mo_ang": 2.91}, "vdW-DF2": {"lattice_longer_by_percent": 2.9, "bond_from_its_Hf_to_Mo_ang": 2.98}}, "orbital_levels_from_the_vacuum_eV": {"about": "An empty level within 1.2 eV of the vacuum is left out.", "r²SCAN+rVV10": {"free_adsorbate": {"highest_filled": -7.1, "lowest_empty": -3.16}}}, "runs_below": "They are those on the slab with its adsorbate, and any that ran out of memory. The references' had like inputs, and are left out with their warnings. The first steps were stopped after six on purpose, which the DFT code can call a failure.", "run_times": ["relaxations with a learned potential, and not DFT (101 atoms): 28 s on one shared H100.", "search for poses with the learned potential PET-MAD-S 1.6.0 and D3 (101 atoms): 951 s on 16 vCPUs (AMD EPYC).", "r²SCAN+rVV10 first steps from several poses in the DFT code, 3 runs (101 atoms): 896 to 1,763 s each on 8 vCPUs (AMD EPYC, Intel Xeon).", "r²SCAN+rVV10 relaxation, 2 runs (101 atoms): 307 to 482 s each on 8 vCPUs (Intel Xeon).", "r²SCAN+rVV10 forces at displaced structures, for vibrations, in the DFT code (101 atoms): 4,867 s on 8 vCPUs (AMD EPYC).", "r²SCAN+rVV10 single point, 2 runs (101 atoms): 1,505 to 2,438 s each on 16 vCPUs (Intel Xeon).", "rev-vdW-DF2 relaxation (101 atoms): 255 s on 8 vCPUs (AMD EPYC).", "rev-vdW-DF2 single point (101 atoms): 142 s on 16 vCPUs (Intel Xeon).", "vdW-DF2 relaxation (101 atoms): 354 s on 8 vCPUs (Intel Xeon).", "vdW-DF2 single point (101 atoms): 147 s on 16 vCPUs (AMD EPYC)."]}